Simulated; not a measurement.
{"formula": "C6H6N2O2", "space_group": "P2_1/c", "property": "refractive index and optical absorption", "method": {"name": "r²SCAN+rVV10 by independent particles, moved to HSE06's gap, without excitons, local fields, phonons or spin–orbit coupling", "program": "dft", "known_error": "In our tests on three crystals of molecules or rare-gas atoms the refractive index was 6 to 9% too high, partly because their relaxed cells are denser than the measured ones."}, "notes": ["Local fields, which are strong in a molecule or a molecular ion, would lower the index most along its bonds, and can halve the birefringence, though they hardly changed a carbonate's.", "The onsets rest on HSE06's gap, which is too narrow in such crystals, and leave out excitons, which lower a real edge and so take back much of that error, or reverse it. In our two tests, that gap lay 0.3 and 0.4 eV above the measured edge of absorption.", "Coordinates of k are in the reciprocal axes of the conventional cell."], "caution": "The crystal's structure or ground state is in some doubt; see the notes after the results.", "structure": {"cell": {"a": 5.124, "b": 5.291, "c": 10.949, "beta": 106}, "sites": [["C", "4e", 0.0074, 0.0198, 0.1327], ["C", "4e", 0.1902, 0.1327, 0.9475], ["C", "4e", 0.1919, 0.1526, 0.0856], ["H", "4e", 0.0108, 0.0377, 0.2317], ["H", "4e", 0.3988, 0.1811, 0.7508], ["H", "4e", 0.4964, 0.0941, 0.6124], ["O", "4e", 0.3692, 0.2476, 0.4133], ["N", "4e", 0.38, 0.1976, 0.6555]], "relaxed_in": "r²SCAN+rVV10", "starting_structure": "a measured one from the Crystallography Open Database"}, "values": {"refractive_index_at_long_wavelengths": 2.02, "electronic_permittivity": 4.08, "refractive_index_at_589_nm": 2.34, "refractive_index_at_589_nm_by_polarisation": {"along c": 1.84, "along b": 2.22, "perpendicular to the bc plane": 2.85}, "birefringence_at_long_wavelengths": 0.524, "birefringence_at_589_nm": 1.018, "abbe_number": null, "onset_of_direct_absorption_at_1_per_μm_eV": 2.19, "onset_above_band_gap_eV": 0.13, "onset_of_direct_absorption_at_10_per_μm_eV": 2.83, "direct_absorption_at_589_nm_per_μm": 0, "efficiency_of_an_ideal_solar_cell_0.5_μm_thick_by_direct_absorption_percent": 17.3}, "ground_state": {"method": "r²SCAN+rVV10", "program": "dft", "energy_above_hull_meV_per_atom": 198, "magnetic_order": "none"}, "notes_on_the_results": {"notes": ["Every transition is moved up by 0.68 eV, which makes the least direct gap 2.16 eV, as in HSE06. The band gap in HSE06 is 2.07 eV, and without phonons nothing is absorbed between the two.", "The transition across r²SCAN+rVV10's least direct gap, at a point near k = (0.5, 0.36, 0), is weak: its Kane energy 2|p|²/m is 0.02 eV, as a mean over polarisations. The first transition at that point whose mean Kane energy is 1 eV or more lies 0.68 eV higher.", "Some polarisation reaches 1 per μm at 2.18 eV, and at 2.26 eV all of them do, a spread of 0.09 eV. The first polarisation lies along b and the last at 4° from c, 90° apart.", "Up to 9 eV, the mean ε₂, smoothed by 0.1 eV, has peaks of 7.1 at 3.0 eV, 2.2 at 5.5 eV and 6.2 at 6.1 eV.", "The mean index rises by 0.2896 from 656 to 486 nm, for an Abbe number of 4.6, which doesn't count, since the crystal absorbs at or near those wavelengths.", "Sunlight (AM1.5G) offers 13.2 mA/cm² above the band gap of 2.07 eV, of which a film 500 nm thick on a mirror, with no reflection at its front, absorbs 10.7 by direct transitions. With only the radiative loss of a perfect absorber with that gap, a film's efficiency would be 17.3%.", "The remaining notes are on the crystal's structure and ground state.", "Another structure of this formula, a measured one (COD 2006588) in space group P2_1/c too, made of separate C₆H₆O₂N₂ molecules whose atoms are bonded differently, lies 41 meV per atom below the crystal.", "In our tests on crystals of molecules, so narrow a gap in r²SCAN+rVV10 was typically 25 to 40% narrower than HSE06's, which may itself be too narrow."]}, "run_times": {"this_property": ["HSE06 single point with band energies (32 atoms, 60 k-points, bands at 8 k-points): 27 s on 16 vCPUs (AMD EPYC).", "r²SCAN+rVV10 single point with independent-particle optics (32 atoms, 60 k-points, 30-point k-mesh for the optics, 125 bands, k·p interpolation between the k-points): 19 s on 16 vCPUs (AMD EPYC).", "r²SCAN+rVV10 single point with independent-particle optics (32 atoms, 60 k-points, 1 k-point for the optics, 39 empty bands): 12 s on 16 vCPUs (AMD EPYC).", "Together these used 15 vCPU-minutes."]}}